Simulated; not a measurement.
{"formula": "KEuI3", "space_group": "Cmcm", "property": "effective masses", "method": {"name": "r²SCAN+rVV10 without spin–orbit coupling or phonons, as the bare bands' conductivity masses, averaged over each edge's carriers at 300 K", "program": "The DFT code and BoltzTraP2 26.3.1", "known_error": "We have no test on magnets or on bands as narrow as its holes', whose masses depend strongly on the functional, and whose real carriers often hop as small polarons."}, "notes": ["A carrier's mass is the harmonic mean over directions.", "The distance to the next band is the least at one k-point, among the states within 0.1 eV of the edge.", "A density-of-states mass is that of one band with both spins which would hold as many carriers.", "Spin–orbit coupling on its heavy atoms can change the masses markedly.", "The moments are held in their order, which a real crystal may have lost at 300 K. Another order, even of nearly the same energy, can halve or double a heavy mass.", "Values are capped at 50 mₑ. A heavier mass is only rough, and the interpolation's noise can make it far too light.", "r²SCAN+rVV10 puts europium's filled 4f states too high, so the holes here may be theirs where a real crystal's aren't.", "Coordinates of k are in the reciprocal axes of the conventional cell.", "The remaining notes are on the crystal's structure and ground state.", "r²SCAN can make the volume of a compound of divalent Eu 5% too small.", "r²SCAN puts europium's filled 4f states too high, so the real gap may be much wider than r²SCAN's.", "With spin–orbit coupling a gap in r²SCAN+rVV10 is usually too narrow, so it needn't be nearer the real one than the gap without.", "r²SCAN+rVV10 can choose the wrong magnetic order, or give one to a crystal that really has none."], "caution": "Some of these results are doubtful; see the notes after them.", "values": {"electron_mass_mₑ": 0.62, "electron_masses_by_direction_mₑ": {"along a": 0.32, "along b": 0.87, "along c": 1.9}, "electron_density_of_states_mass_mₑ": 0.48, "effective_density_of_conduction_states_at_300_K_per_cm3": 8.4e+18, "conduction_bottom_at": "zone-boundary point k = (0, 1, 0)", "distance_to_the_next_conduction_band_of_its_spin_eV": 0.06, "distance_to_the_conduction_bottom_of_the_other_spin_eV": 0.49, "hole_mass_mₑ": 35, "hole_masses_by_direction_mₑ": {"along a": 22, "along c": 26, "along b": "over 50"}, "hole_density_of_states_mass_mₑ": 22, "effective_density_of_valence_states_at_300_K_per_cm3": 2.6e+21, "valence_top_at": "Γ", "distance_to_the_next_valence_band_of_its_spin_eV": 0.0, "distance_to_the_valence_top_of_the_other_spin_eV": 2.63}, "structure": {"cell": {"a": 4.646, "b": 15.145, "c": 11.854}, "sites": [["K", "4c", 0, 0.2492, 0.25], ["Eu", "4a", 0, 0, 0], ["I", "4c", 0, 0.9201, 0.25], ["I", "8f", 0, 0.359, 0.5622]], "relaxed_in": "r²SCAN+rVV10", "starting_structure": "a calculated one, made by putting other elements into a structure from the Materials Project or the Crystallography Open Database and relaxing it with the learned potential PET-OMat"}, "ground_state": {"method": "r²SCAN+rVV10", "program": "dft", "energy_above_hull_meV_per_atom": 5, "magnetic_order": "ferromagnetic", "kind_of_order_is_decided_in_this_method": false}, "notes_on_the_results": {"notes": ["The valence band comes within 0.02 eV of its top at the zone-boundary point k = (0, 1, 0) too.", "Holes, whose edge lies at Γ: 22.5 mₑ along a, 25.6 along c and 350 along b, with a harmonic mean of 34.7. Their band comes within 0.02 eV of that edge at the zone-boundary point k = (0, 1, 0), where the gap counts as direct. Their density-of-states mass, that of one band with both spins which would hold as many carriers as all their valleys do, is 22.1 mₑ. Two bands of one spin meet at the edge, to within 5 meV. The other spin's edge lies about 2.63 eV lower.", "The gap of these bands, 1.04 eV, is well under HSE06's, 3.12, so their edges may be other states than the real ones, or have other shapes.", "The remaining notes are on the crystal's structure and ground state.", "The magnetic order is undecided, since the lowest states are too close to rank with confidence.", "The gap depends on the order: in r²SCAN+rVV10 and on the same k-points, another state, with opposed spins and no net moment, has a gap that is 0.12 eV wider."]}, "run_times": {"this_property": ["r²SCAN+rVV10 single point with band energies, 7 runs (10 atoms, 96 k-points, spin-polarised): from 20 s (bands at 1 k-point) to 78 s (bands at 320 k-points) on 16 vCPUs, summing to 5.3 min.", "BoltzTraP2, band interpolation and Boltzmann transport (10 atoms, 17 bands, 514 irreducible k-points): 15 s on 4 vCPUs (AMD EPYC).", "Together these used 85 vCPU-minutes."]}}